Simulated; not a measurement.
{"formula": "CoSi", "space_group": "P2_13", "property": "relaxed structure and ground state", "method": {"name": "PBE", "program": "dft", "in_general": "The crystal is relaxed with density functional theory in a plane-wave PAW code, using PBE, a GGA functional, with spin. DFT starts from a learned potential's guess (PET-MAD or PET-OMat) where that lies near the starting structure, and from the starting structure too where the guess goes far. A few collinear magnetic orders are tried wherever a moment survives, and the relaxation keeps the starting symmetry unless such an order lowers it. All this is at 0 K, for perfectly ordered crystals, without zero-point energy, spin–orbit coupling, a Hubbard U or long-range dispersion forces."}, "values": {"volume_Å3_per_atom": 10.87, "density_g_per_cm3": 6.65, "formation_energy_eV_per_atom": -0.605, "band_gap_eV": 0.0, "magnetic_order": "none"}, "structure": {"cell": {"a": 4.431}, "sites": [["Co", "4a", 0.105, 0.105, 0.105], ["Si", "4a", 0.4068, 0.4068, 0.4068]], "relaxed_in": "PBE", "starting_structure": "a measured one from the Crystallography Open Database", "before_relaxation": {"space_group": "P2_13", "cell": {"a": 4.438}, "sites": [["Co", "4a", 0.11, 0.11, 0.11], ["Si", "4a", 0.407, 0.407, 0.407]]}}, "measured": ["Measured at an unlisted temperature: a = 4.438 Å (Boren, Arkiv foer Kemi, Mineralogi och Geologi, A 11, 1, 1933; COD 1010036). Cells that old were often given in kX units, and so may be 0.2% too short. The relaxed volume is 0.5% smaller. In the measured cell, the relaxed fractional coordinates put every atom within 0.04 Å of its measured place."], "notes_on_the_results": {"notes": ["Relaxed CoSi: space group P2_13, 8 atoms in the primitive cell, 10.87 Å³ per atom, 6.65 g/cm³", "Neighbours: Co has 7 Si (1 at 2.32, 3 at 2.34 and 3 at 2.43 Å) and 6 Co at 2.72 Å. Si has 7 Co (1 at 2.32, 3 at 2.34 and 3 at 2.43 Å) and 6 Si at 2.74 Å.", "Formation energy: −0.605 eV per atom, from ferromagnetic hcp Co (space group P6_3/mmc) and Si (space group Fd-3m).", "Magnetism: no moments. No lower state came from starting with parallel or opposed spins.", "Band gap (PBE): none, as the valence and conduction bands overlap, by at least 0.21 eV. The density of states at the Fermi level, averaged over about 0.1 eV, is 0.17 per eV per atom."]}, "run_times": {"this_calculation": ["The learned potential PET-OMat, first guess at the structure, which DFT may not use (8 atoms): 12 s on 4 vCPUs (AMD EPYC).", "PBE single point, 7 runs: from 3 s (8 atoms, 432 k-points, light settings) to 11 s (16 atoms, 6×6×6 k-mesh, spin-polarised, light settings) on 4 vCPUs (AMD EPYC), summing to 44 s.", "PBE single point, 3 runs (16 atoms, 216 k-points, spin-polarised, light settings): 9 to 10 s each on 16 vCPUs (AMD EPYC), summing to 28 s.", "PBE relaxation (8 atoms, 432 k-points, 7 steps): 7 s on 4 vCPUs (AMD EPYC).", "PBE single point with band energies, 3 runs (8 atoms, 500 k-points): from 5 s (bands at 9 k-points) to 14 s (bands at 425 k-points) on 4 vCPUs (AMD EPYC), summing to 27 s.", "Together these used 13 vCPU-minutes."]}}